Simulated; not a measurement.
{"molecule": "[CuI]2", "what": "How copper monoiodide dimer ionises, takes up an electron and breaks into ions, in the gas", "formula": "Cu2I2", "about": "Each species is calculated as one molecule in vacuum, in its lowest form found. Molecules are chosen to fill series, and some have never been made.", "series": ["The ions of the dimer of CuX, in the gas", "Ions by the loss of a monomer from the dimer of CuX, in the gas"], "method": {"program": "PySCF 2.15.1, with density fitting. Our own code converges most of its orbitals, by direct minimisation, moves the atoms, and does some of its sums in a faster order.", "structures": "Relaxed in ωB97X-D3(BJ) and def2-TZVP (def2-SVP on C and H past 12 atoms), with core potentials beyond Kr, and with diffuse s and p functions for an anion. Differences of its forces gave the harmonic vibrations. Hirshfeld's charges and spins rest on spherical, spin-restricted Hartree–Fock atoms in their ground configurations, with fractional fillings.", "search": "A neutral's shapes, conformers and spins were searched with the learned potential OrbMol-v2, and then with DFT. Each ion was relaxed in its likely spins, first in def2-SVP, from the neutral's structure, from forms that the potential proposed and, with up to 8 atoms, from stretched and bent ones. It's the lowest form that any start reached, even if its bonds changed. Other isomers weren't searched for, and may lie lower. For [(CuI)2]⁻, a low form with other bonds that the search had passed over was then tried in ωB97M-V. Whatever its spin, such a further form is given only if, with the shared terms, it's over 0.05 eV below the first in ωB97M-V, and below it in another functional too.", "energies": "Differences of single points on those structures, with all electrons and scalar relativity (X2C), in x2c-TZVPPall with diffuse s, p and d functions (on H, x2c-TZVPall with a diffuse s). Each electronic state is the lowest found in ωB97X-D3(BJ), and the other methods start from it. Open shells are unrestricted, and so is a singlet where that was found to lower it. The main method is ωB97M-V, whose VV10 term is added after convergence, and B2GP-PLYP is a double hybrid. Each species has the spin that is lowest in ωB97M-V, unless all three other functionals put another lower. PBE0, and r²SCAN more so, tend to spread a hole or an extra electron too widely, which makes such ions too stable. An anion counts only if it holds its electron, in ωB97M-V and at its own structure, since the energy of one that doesn't depends on the basis.", "CCSD(T)": "On BHandHLYP's determinant of the same state, in x2c-QZVPPall with diffuse s to f functions (on H, x2c-TZVPPall with diffuse s and p). The empty orbitals are cut to the natural ones with fillings over about 10⁻⁴, and MP2 adds the rest. The valence is correlated, with the outer core of groups 1 to 12 and the filled d shell of groups 13 and 14. It isn't extrapolated to a complete basis.", "shared_terms": "Every method's value includes the same spin–orbit shift, from two-component X2C with Boettger's screening, in a split-valence basis, with 30% exact and 70% non-collinear Slater exchange, whose spin part is scaled where a transition metal's spin would otherwise change. In tests that scaling itself lowered a state by up to 0.14 eV (2% of an ionisation energy), and which states had it isn't recorded. The shift can also miss much of a degenerate level's lowering, which matters most in small radicals of heavy metals. Adiabatic values and thresholds are for 0 K, with the same unscaled zero-point energies. Vertical ones have none. An affinity is positive where the anion lies below the neutral.", "neutrals_whose_search_was_refined_in_PBE0-D3(BJ)_in_dft": ["[CuI]2", "CuI"]}, "checks_against_measurements": ["On 24 measured vertical ionisation energies of transition metals' compounds (d⁰ and d¹⁰ halides and oxides, metallocenes and two carbonyls), ωB97M-V is off by a mean of 0.22 eV (2.3%), which passes the limit of 5% that was set beforehand, as do its trends. Its mean signed error is -0.7%, and its largest is 0.64 eV. Its differences between related molecules are 32% off, and 27 of the 30 that are clearly not zero have the right sign. The other methods' mean errors are PBE0-D3(BJ) 3.5% on 24, r²SCAN-D4 4.2% on 24, B2GP-PLYP-D3(BJ) 4.2% on 24, CCSD(T) 1.6% on 16.", "On 23 measured adiabatic ionisation energies of transition metals' compounds (small oxides, carbonyls, Cp compounds and three monofluorides), ωB97M-V is off by a mean of 0.22 eV (2.9%), which passes the limit of 5% that was set beforehand, as do its trends. It had no case like this one, so this counts as unchecked.", "On 36 measured adiabatic electron affinities of transition metals' compounds (mostly oxides and carbonyls, with only two halides), ωB97M-V is off by a mean of 0.20 eV (9.8%), which passes the limit of 12% that was set beforehand, as do its trends. It had no case like this one, so this counts as unchecked.", "On 14 measured vertical detachment energies (two thirds of them of metal halides' closed-shell anions), ωB97M-V is off by a mean of 0.13 eV (2.7%), but that is too few to judge. It gave no value for 1 more. Its mean signed error is -2.0%, and its largest is 0.22 eV. Its differences between related molecules are 17% off, and 5 of the 5 that are clearly not zero have the right sign. The other methods' mean errors are PBE0-D3(BJ) 11.1% on 14, r²SCAN-D4 15.0% on 14, B2GP-PLYP-D3(BJ) 5.4% on 14, CCSD(T) 1.2% on 14.", "On 16 measured thresholds of dissociative ionisation (of halomethanes, three hydrides and three carbonyls), ωB97M-V is off by a mean of 0.25 eV (2.1%), which passes the limit of 3% that was set beforehand, as do its trends. It had no case like this one, so this counts as unchecked.", "Vertical affinities and the other thresholds have no check of their own."], "check_of_the_search": "120 of these molecules, of up to 25 atoms, were drawn at random and calculated again from other starts, with twice the search. Of 63 main-group ones, 59 kept their ionisation energies and adiabatic affinity within 0.05 eV (about 0.5% of an ionisation energy), and in 1 a value changed by over 0.2 eV or only one search found the ion. Of 57 with a transition metal, 54 kept their ionisation energies and adiabatic affinity within 0.05 eV (about 0.5% of an ionisation energy), and in none a value changed by over 0.2 eV or only one search found the ion.", "check_in_a_second_code": "Psi4 1.11 repeated ωB97M-V's single points for 56 small molecules drawn at random, from its own first guess and with no search for the electronic state. Of 99 adiabatic ionisation energies and affinities, 88 agree within 0.02 eV (about 0.2% of an ionisation energy, or 1% of an affinity), and 9 differ by over 0.1 eV. In 8 of those Psi4's total energies are the higher, as they would be if it stopped in a higher state. The median difference is 0.3 meV. ", "doubts": ["ωB97X-D3(BJ)'s bonds from iodine to heavy atoms are often 1 to 2% shorter than PBE0-D3(BJ)'s, and probably too short and stiff. We estimate that this lowers every method's vertical affinity and detachment energy by about 0.05 eV for each iodine, and by up to 0.3 eV (10 to 17%) in SnI4.", "Some of these results are doubtful; see the notes after them."], "ionisation": {"vertical_ionisation_energy": {"eV": {"ωB97M-V": 8.88, "PBE0-D3(BJ)": 8.65, "r²SCAN-D4": 8.32, "B2GP-PLYP-D3(BJ)": 8.68, "CCSD(T)": 8.85}, "agreement": "They agree on its sign, and span 0.56 eV (6% of ωB97M-V's).", "of_which_eV": {"spin–orbit": -0.09}}, "adiabatic_ionisation_energy": {"eV": {"ωB97M-V": 8.72, "PBE0-D3(BJ)": 8.47, "r²SCAN-D4": 8.21, "B2GP-PLYP-D3(BJ)": 8.52, "CCSD(T)": 8.75}, "agreement": "They agree on its sign, and span 0.54 eV (6% of ωB97M-V's).", "of_which_eV": {"zero-point": 0.0, "spin–orbit": -0.05}}, "the_ion's_relaxation_from_the_neutral's_structure_in_ωB97M-V_eV": -0.2, "the_orbital_that_is_emptied_in_ωB97M-V": {"percent_on": {"I 5p": 61, "Cu 3d": 36}, "rms_radius_Å": 2.3, "without_that_electron_it_is_a": "doublet"}}, "attachment": {"vertical_electron_affinity": {"eV": {"ωB97M-V": 0.44, "PBE0-D3(BJ)": 0.71, "r²SCAN-D4": 0.88, "B2GP-PLYP-D3(BJ)": 0.6, "CCSD(T)": 0.67}, "agreement": "They agree on its sign, and span 0.44 eV (100% of ωB97M-V's).", "of_which_eV": {"spin–orbit": -0.01}}, "adiabatic_electron_affinity": {"the_ion_is": "rearranged", "eV": {"ωB97M-V": 1.3, "PBE0-D3(BJ)": 1.42, "r²SCAN-D4": 1.63, "B2GP-PLYP-D3(BJ)": 1.33, "CCSD(T)": 1.42}, "agreement": "They agree on its sign, and span 0.33 eV (25% of ωB97M-V's).", "of_which_eV": {"zero-point": 0.01, "spin–orbit": -0.01}}, "anion's_vertical_detachment_energy": {"the_ion_is": "rearranged", "eV": {"ωB97M-V": 2.22, "PBE0-D3(BJ)": 2.3, "r²SCAN-D4": 2.43, "B2GP-PLYP-D3(BJ)": 2.23, "CCSD(T)": 2.28}, "agreement": "They agree on its sign, and span 0.21 eV (9% of ωB97M-V's).", "of_which_eV": {"spin–orbit": -0.02}}, "the_ion's_relaxation_from_the_neutral's_structure_in_ωB97M-V_eV": -0.86, "the_extra_electron's_orbital_in_the_relaxed_anion_in_ωB97M-V": {"percent_on": {"Cu 4s": 73, "I 5p": 15, "beyond the free atoms' filled and partly filled shells": 6}, "rms_radius_Å": 2.3, "without_that_electron_it_is_a": "singlet"}, "notes": ["[(CuI)2]⁻ has 1 bridging ligand, where the neutral has 2.", "A spectrum is unlikely to show the adiabatic value, since that form is so unlike the neutral, and a barrier may lie between them.", "In the search's def2-SVP, the lowest form with the neutral's bonds is a doublet 0.2 eV higher, which may not be a minimum."]}, "breaking": {"a_threshold_is": "The least energy that an electron has to bring, for two parts at rest in their lowest forms. An ion can appear later than that, since no barrier or rate of breaking is calculated, and attachment happens only at the molecule's resonances, which aren't calculated either. A negative threshold means that the step gives out energy. To break a bond into neutrals or an ion pair, an electron usually has to excite the molecule first, which can take several eV more than the energy given. Only the breaks that are listed were calculated, and another, such as one within a ligand or the loss of H2 or HX, may need less.", "breaks": [{"parts": [{"species": "CuI", "name": "copper monoiodide", "spins": {"CuI": "singlet", "CuI⁺": "doublet", "CuI⁻": "doublet"}, "in_ωB97M-V_eV": {"adiabatic ionisation energy": 8.75, "adiabatic electron affinity": 1.33}}], "thresholds": [{"bond dissociation energy at 0 K": "[CuI]2 → CuI + CuI", "eV": {"ωB97M-V": 2.33, "PBE0-D3(BJ)": 2.39, "r²SCAN-D4": 2.59, "B2GP-PLYP-D3(BJ)": 2.5, "CCSD(T)": 2.52}, "agreement": "They agree on its sign, and span 0.26 eV (11% of ωB97M-V's).", "of_which_eV": {"zero-point": -0.03, "spin–orbit": -0.02}}, {"dissociative ionisation": "e⁻ + [CuI]2 → CuI⁺ + CuI + 2 e⁻", "eV": {"ωB97M-V": 11.08, "PBE0-D3(BJ)": 11.19, "r²SCAN-D4": 11.33, "B2GP-PLYP-D3(BJ)": 11.29, "CCSD(T)": 11.31}, "agreement": "They agree on its sign, and span 0.25 eV (2% of ωB97M-V's).", "of_which_eV": {"zero-point": -0.03, "spin–orbit": -0.32}, "dissociation_energy_of_[(CuI)2]⁺_into_these_in_ωB97M-V_eV": 2.36}, {"dissociative attachment": "e⁻ + [CuI]2 → CuI⁻ + CuI", "eV": {"ωB97M-V": 1.0, "PBE0-D3(BJ)": 0.96, "r²SCAN-D4": 1.0, "B2GP-PLYP-D3(BJ)": 1.14, "CCSD(T)": 1.13}, "agreement": "They agree on its sign, and span 0.18 eV (18% of ωB97M-V's).", "of_which_eV": {"zero-point": -0.03, "spin–orbit": 0.0}, "dissociation_energy_of_[(CuI)2]⁻_into_these_in_ωB97M-V_eV": 2.3}, {"ion pair": "e⁻ + [CuI]2 → CuI⁺ + CuI⁻ + e⁻", "eV": {"ωB97M-V": 9.75, "PBE0-D3(BJ)": 9.76, "r²SCAN-D4": 9.75, "B2GP-PLYP-D3(BJ)": 9.93, "CCSD(T)": 9.91}, "agreement": "They agree on its sign, and span 0.18 eV (2% of ωB97M-V's).", "of_which_eV": {"zero-point": -0.04, "spin–orbit": -0.3}}]}]}, "structures": [{"species": "[CuI]2", "spin": "singlet", "in_ωB97X-D3(BJ)": {"parts": [{"part": "Cu", "count": 1, "Hirshfeld_charge_e": 0.25}, {"part": "Cu", "count": 1, "distances_Å": {"Cu–Cu": 2.429}, "Hirshfeld_charge_e": 0.25}, {"part": "I", "count": 2, "distances_Å": {"Cu–I": [2.515, 2.515]}, "Hirshfeld_charge_e": -0.25}], "zero_point_energy_eV": 0.06, "harmonic_wavenumbers_cm⁻¹": "60 124 126 189 232 241", "atoms_Å": "Cu 0.000 0.000 0.000; I 1.237 1.622 1.472; Cu 1.780 -0.834 1.426; I 0.554 -2.453 -0.058"}}, {"species": "[(CuI)2]⁺", "spin": "doublet", "⟨S²⟩_in_ωB97M-V": 0.76, "starts_relaxed": {"by the learned potential": 14, "by DFT": 6}, "in_ωB97X-D3(BJ)": {"parts": [{"part": "Cu", "count": 1, "Hirshfeld_charge_e": 0.47, "Hirshfeld_spin": 0.21}, {"part": "Cu", "count": 1, "distances_Å": {"Cu–Cu": 2.759}, "Hirshfeld_charge_e": 0.47, "Hirshfeld_spin": 0.21}, {"part": "I", "count": 2, "distances_Å": {"Cu–I": [2.466, 2.468]}, "Hirshfeld_charge_e": 0.04, "Hirshfeld_spin": 0.29}], "zero_point_energy_eV": 0.059, "harmonic_wavenumbers_cm⁻¹": "26 81 161 207 225 250", "atoms_Å": "Cu 0.000 0.000 0.000; I 1.106 1.470 1.645; Cu 2.069 -0.800 1.641; I 0.624 -2.356 0.385"}}, {"species": "[(CuI)2]⁻", "spin": "doublet", "⟨S²⟩_in_ωB97M-V": 0.75, "starts_relaxed": {"by the learned potential": 14, "by DFT": 6}, "in_ωB97X-D3(BJ)": {"parts": [{"part": "Cu", "count": 1, "Hirshfeld_charge_e": -0.21, "Hirshfeld_spin": 0.8}, {"part": "Cu", "count": 1, "distances_Å": {"Cu–Cu": 2.582}, "Hirshfeld_charge_e": 0.09, "Hirshfeld_spin": 0.08}, {"part": "I", "count": 1, "distances_Å": {"Cu–I": [2.48, 2.598]}, "Hirshfeld_charge_e": -0.37, "Hirshfeld_spin": 0.11}, {"part": "I", "count": 1, "distances_Å": {"Cu–I": [2.434, 4.548]}, "Hirshfeld_charge_e": -0.51, "Hirshfeld_spin": 0.02}], "zero_point_energy_eV": 0.048, "harmonic_wavenumbers_cm⁻¹": "44 64 99 120 164 284", "atoms_Å": "Cu 0.000 0.000 0.000; I 1.663 1.175 1.614; Cu 2.382 -0.890 0.444; I 3.520 -2.843 -0.459"}}], "notes_on_the_results": {"doubts": ["The spin–orbit shift, which is only rough for a transition metal's ions, is 0.32 eV for e⁻ + [CuI]2 → CuI⁺ + CuI + 2 e⁻."]}, "run_times": ["ωB97X-D3(BJ) relaxations of a neutral species, with its vibrations, and its single points in four functionals and with spin–orbit coupling, and its ions at that structure, its Hartree–Fock orbitals and its dipole in small fields, in PySCF (4 atoms): 509 s on 8 vCPUs (AMD EPYC).", "CCSD(T) in a quadruple-zeta basis, in PySCF, 6 runs (4 atoms): 316 to 3,306 s each on 32 vCPUs (AMD EPYC, Intel Xeon).", "search over the ions' shapes, conformers and spins, with the learned potential OrbMol-v2 (4 atoms): 14 s on 4 vCPUs (Intel Xeon).", "ωB97X-D3(BJ) relaxations of a cation, with its vibrations, and its single points in four functionals and with spin–orbit coupling, in PySCF (4 atoms): 578 s on 8 vCPUs (AMD EPYC).", "ωB97X-D3(BJ) relaxations of an anion, with its vibrations, and its single points in four functionals and with spin–orbit coupling, in PySCF (4 atoms): 929 s on 8 vCPUs (AMD EPYC).", "ωB97X-D3(BJ) relaxations of an anion, with its vibrations, and its single points in four functionals and with spin–orbit coupling, in PySCF, 2 runs (2 to 4 atoms): 185 to 520 s each on 4 vCPUs (AMD EPYC).", "ωB97X-D3(BJ) relaxations of a neutral species, with its vibrations, and its single points in four functionals and with spin–orbit coupling, and its ions at that structure, its Hartree–Fock orbitals and its dipole in small fields, in PySCF (2 atoms): 173 s on 4 vCPUs (AMD EPYC).", "CCSD(T) in a quadruple-zeta basis, in PySCF, 3 runs (2 atoms): 148 to 262 s each on 8 vCPUs (AMD EPYC, Intel Xeon).", "ωB97X-D3(BJ) relaxations of a cation, with its vibrations, and its single points in four functionals and with spin–orbit coupling, in PySCF (2 atoms): 141 s on 4 vCPUs (Intel Xeon)."]}